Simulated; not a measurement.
{"formula": "SnCl4·2H2O", "space_group": "Pbcn", "property": "effective masses", "method": {"name": "r²SCAN+rVV10 without spin–orbit coupling or phonons, as the bare bands' conductivity masses, averaged over each edge's carriers at 300 K", "program": "The DFT code and BoltzTraP2 26.3.1", "known_error": "We have no test on crystals of molecules, whose masses depend strongly on the functional, and whose real carriers often hop as small polarons."}, "notes": ["A carrier's mass is the harmonic mean over directions.", "The distance to the next band is the least at one k-point, among the states within 0.1 eV of the edge.", "The remaining notes are on the crystal's structure and ground state.", "In a crystal of molecules, the gap in r²SCAN+rVV10 was typically 35 to 45% narrower than by G₀W₀ in our tests."], "structure": {"cell": {"a": 9.171, "b": 7.114, "c": 11.02}, "sites": [["Sn", "4c", 0, 0.06, 0.25], ["O", "8d", 0.0743, 0.1697, 0.6364], ["H", "8d", 0.0218, 0.2007, 0.5615], ["H", "8d", 0.1793, 0.1847, 0.6228], ["Cl", "8d", 0.0857, 0.2916, 0.1026], ["Cl", "8d", 0.2253, 0.0276, 0.3496]], "relaxed_in": "r²SCAN+rVV10", "starting_structure": "a calculated one from the Materials Project"}, "values": {"electron_mass_mₑ": 0.69, "electron_masses_by_direction_mₑ": {"along c": 0.54, "along a": 0.67, "along b": 1.0}, "electron_density_of_states_mass_mₑ": 0.68, "effective_density_of_conduction_states_at_300_K_per_cm3": 1.4e+19, "conduction_bottom_at": "Γ", "distance_to_the_next_conduction_band_eV": 0.22, "hole_mass_mₑ": 2.4, "hole_masses_by_direction_mₑ": {"along b": 0.9, "along a": 12, "along c": 23}, "hole_density_of_states_mass_mₑ": 4.5, "effective_density_of_valence_states_at_300_K_per_cm3": 2.4e+20, "valence_top_at": "Γ", "distance_to_the_next_valence_band_eV": 0.0}, "ground_state": {"method": "r²SCAN+rVV10", "program": "dft", "energy_above_hull_meV_per_atom": 0, "magnetic_order": "none"}, "run_times": {"this_property": ["r²SCAN+rVV10 single point with band energies, 5 runs (44 atoms, 18 k-points): from 39 s (bands at 24 k-points) to 3.4 min (bands at 320 k-points) on 16 vCPUs, summing to 10 min.", "BoltzTraP2, band interpolation and Boltzmann transport (44 atoms, 10 bands, 284 irreducible k-points): 4 s on 4 vCPUs (AMD EPYC).", "Together these used 2.7 vCPU-hours."]}}